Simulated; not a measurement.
{"formula": "Cs2KTaTe4", "space_group": "I-42m", "property": "spin–orbit splittings at the band edges", "method": {"name": "r²SCAN with spin–orbit coupling", "program": "dft", "known_error": "In our tests on 11 semiconductors with no atom heavier than tellurium, r²SCAN's split-off energies were typically 5% under the measured ones (in Carrier and Wei, arXiv:cond-mat/0403409), while its gaps are usually too narrow, and its spin splittings have had only one test against measurement (Sakano et al., arXiv:1205.3005)."}, "notes": ["The bands, and so the gap, were made self-consistent with spin–orbit coupling, with no atom moved.", "Coordinates of k are in the reciprocal axes of the conventional cell.", "The remaining notes are on the crystal's structure and ground state.", "The gap in r²SCAN+rVV10 is typically 20 to 30% too narrow, by our tests.", "With spin–orbit coupling a gap in r²SCAN+rVV10 is usually too narrow, so it needn't be nearer the real one than the gap without."], "structure": {"cell": {"a": 9.118, "c": 8.398}, "sites": [["Cs", "4c", 0, 0.5, 0], ["K", "2a", 0, 0, 0], ["Ta", "2b", 0, 0, 0.5], ["Te", "8i", 0.1657, 0.1657, 0.3189]], "relaxed_in": "r²SCAN+rVV10", "starting_structure": "a calculated one from the Open Quantum Materials Database"}, "values": {"r²SCAN_gap_without_the_coupling_eV": 1.66, "r²SCAN_gap_with_the_coupling_eV": 1.52, "valence_top_at": "zone-boundary point k = (1, 0, 0)", "conduction_bottom_at": "zone-boundary point k = (1, 0, 0)", "valence_split_off_energy_eV": 0.41, "valence_spin_splitting_meV": 0, "valence_spin_splitting_coefficient_α_eV_Å": 0.06, "conduction_spin_splitting_meV": 0, "conduction_spin_splitting_coefficient_α_eV_Å": 0.11}, "ground_state": {"method": "r²SCAN+rVV10", "program": "dft", "energy_above_hull_meV_per_atom": 46, "magnetic_order": "none"}, "notes_on_the_results": {"notes": ["Without the coupling, the valence edge at the zone-boundary point k = (1, 0, 0) has three levels within 130 meV. With it, the second pair of levels there lies 60 meV lower than the first, and the third 456 meV lower. That fits one threefold level which the crystal field has split, with a split-off energy of 410 meV, though the levels' orbitals weren't examined.", "Without the coupling, the conduction edge isn't a threefold level that lies clear of the other bands, so it gets no split-off energy.", "Spins at the valence edge: the band's two branches lie within 1 meV of each other. Near the zone-boundary point k = (1, 0, 0) they part by 2αk, with a linear coefficient α of 0.06 eV Å across [0 0 1] and next to nothing along it. The two branches carry next to no spin. What they have is about 2% of a full spin, and its share on one axis, 50%, doesn't count.", "Spins at the conduction edge: the band's two branches lie within 1 meV of each other. Near the zone-boundary point k = (1, 0, 0) they part by 2αk, with a linear coefficient α of 0.11 eV Å across [0 0 1] and next to nothing along it. The spins turn the opposite way to k as k goes round the point, in Dresselhaus's pattern. Their component along any one axis makes up at most 50% of their squared length, with each direction of k weighted by its splitting squared. Rashba's pattern makes up 0% of the spins' squared length, with the same weights."]}, "run_times": {"this_property": ["r²SCAN single point, 2 runs (8 atoms): 8 s (3×3×3 k-mesh) and 15 s (5×5×5 k-mesh) on 4 vCPUs (AMD EPYC).", "r²SCAN single point with band energies, 2 runs (8 atoms, 3×3×3 k-mesh): 5 s (bands at 3 k-points) and 17 s (bands at 37 k-points) on 4 vCPUs (AMD EPYC).", "r²SCAN+SOC single point with band energies (8 atoms, 3×3×3 k-mesh, with a search for the band edges over many further k-points): 30 s on 16 vCPUs (AMD EPYC).", "Together these used 11 vCPU-minutes."]}}